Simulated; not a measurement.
{"formula": "CuAl", "space_group": "C2/m", "property": "plasma frequency and Fermi velocity", "method": {"name": "r²SCAN", "program": "The DFT code and BoltzTraP2 26.3.1", "known_error": "In our tests on 28 metals, its plasma frequencies missed the measured ones by 13% in the median and were mostly too high, most of all in the magnets Fe and FeSn, at 1.7 and 2.6 times the measured."}, "notes": ["BoltzTraP2 interpolated the bands from 1130 irreducible k-points. The sums over the Fermi surface are at 300 K, without spin–orbit coupling. The plasma frequency is Drude's, unscreened. All electrons are taken to have one mean free path λ, which isn't calculated. Correlations that make electrons heavier are left out."], "values": {"plasma_frequency_eV": 6.7, "rms_fermi_velocity_1e5_m_per_s": 11.0, "resistivity_times_mean_free_path_1e-16_ohm_m2": 12.4, "lowest_plasma_frequency_eV": 5.77, "highest_plasma_frequency_eV": 7.14, "resistivity_times_mean_free_path_along_best_axis_1e-16_ohm_m2": 11.0, "resistivity_times_mean_free_path_along_worst_axis_1e-16_ohm_m2": 16.2}, "structure": {"cell": {"a": 11.996, "b": 4.06, "c": 6.862, "beta": 124.99}, "sites": [["Cu", "2a", 0, 0, 0], ["Cu", "4i", 0.1085, 0, 0.4454], ["Cu", "4i", 0.2578, 0, 0.2753], ["Al", "2d", 0, 0.5, 0.5], ["Al", "4i", 0.1557, 0, 0.8499], ["Al", "4i", 0.3771, 0, 0.7584]], "relaxed_in": "r²SCAN", "starting_structure": "a measured one from the Crystallography Open Database"}, "ground_state": {"method": "r²SCAN", "program": "dft", "energy_above_hull_meV_per_atom": 0, "magnetic_order": "none"}, "notes_on_the_results": {"notes": ["The plasma frequency is 7.14 eV along b, 7.11 at 12° from c and 5.77 at 12° from the normal to the bc plane, with a root mean square of 6.70.", "The resistivity times λ is 11.0 × 10⁻¹⁶ Ω m² along b, 11.2 at 7° from c and 16.2 at 7° from the normal to the bc plane, with a harmonic mean of 12.4."]}, "run_times": {"this_property": ["r²SCAN single point with band energies, 5 runs (10 atoms, 320 k-points): from 6 s (bands at 152 k-points) to 51 s (bands at 1,130 k-points) on 16 vCPUs (AMD EPYC), summing to 1.8 min.", "BoltzTraP2, band interpolation and Boltzmann transport, 3 runs (10 atoms, 5 bands): from 13 s (152 irreducible k-points) to 18 s (1,130 irreducible k-points) on 4 vCPUs (AMD EPYC), summing to 44 s.", "Together these used 32 vCPU-minutes."]}}